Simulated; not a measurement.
{"formula": "C16H6O8Zn2", "space_group": "C2/c", "property": "spin–orbit splittings at the band edges", "method": {"name": "r²SCAN with spin–orbit coupling", "program": "dft", "known_error": "In our tests on 11 semiconductors with no atom heavier than tellurium, r²SCAN's split-off energies were typically 5% under the measured ones (in Carrier and Wei, arXiv:cond-mat/0403409), while its gaps are usually too narrow, and its spin splittings have had only one test against measurement (Sakano et al., arXiv:1205.3005)."}, "notes": ["The bands, and so the gap, were made self-consistent with spin–orbit coupling, with no atom moved.", "The crystal has an inversion, which with time reversal keeps every level twofold, so no band's spins are split.", "Coordinates of k are in the reciprocal axes of the conventional cell.", "The remaining notes are on the crystal's structure and ground state.", "The gap in r²SCAN+rVV10 is typically 20 to 30% too narrow, by our tests."], "structure": {"cell": {"a": 12.025, "b": 14.711, "c": 8.673, "beta": 107.58}, "sites": [["Zn", "8f", 0.1385, 0.0391, 0.3961], ["H", "8f", 0.146, 0.2286, 0.9645], ["H", "8f", 0.1487, 0.3973, 0.9616], ["H", "8f", 0.1862, 0.3101, 0.3112], ["C", "4e", 0, 0.1987, 0.25], ["C", "4e", 0, 0.2994, 0.25], ["C", "4e", 0, 0.4909, 0.25], ["C", "4e", 0, 0.5912, 0.25], ["C", "4e", 0, 0.7818, 0.25], ["C", "4e", 0, 0.8829, 0.25], ["C", "8f", 0.083, 0.2662, 0.8699], ["C", "8f", 0.0842, 0.3603, 0.8682], ["C", "8f", 0.1037, 0.4412, 0.2747], ["C", "8f", 0.1045, 0.3469, 0.285], ["C", "8f", 0.2145, 0.4822, 0.2643], ["O", "8f", 0.0626, 0.0775, 0.8757], ["O", "8f", 0.0939, 0.16, 0.327], ["O", "8f", 0.1884, 0.0368, 0.6343], ["O", "8f", 0.2074, 0.4725, 0.6381]], "relaxed_in": "r²SCAN+rVV10", "starting_structure": "a measured one from the Crystallography Open Database"}, "values": {"r²SCAN_gap_without_the_coupling_eV": 3.24, "r²SCAN_gap_with_the_coupling_eV": 3.24, "valence_top_at": "Γ", "conduction_bottom_at": "near k = (0.71, 0, −0.23)", "valence_spin_splitting_meV": 0, "valence_spin_splitting_coefficient_α_eV_Å": 0, "conduction_spin_splitting_meV": 0, "conduction_spin_splitting_coefficient_α_eV_Å": 0}, "ground_state": {"method": "r²SCAN+rVV10", "program": "dft", "energy_above_hull_meV_per_atom": 199, "magnetic_order": "none"}, "notes_on_the_results": {"notes": ["Without the coupling, the valence edge at Γ has three levels within 210 meV. With it, the second pair of levels there lies 154 meV lower than the first, and the third 210 meV lower. The closest fit to one threefold level has a split-off energy of under 1 meV. That doesn't count as a value, since unrelated levels can fit so small an energy by chance.", "Without the coupling, the conduction edge isn't a threefold level that lies clear of the other bands, so it gets no split-off energy."]}, "run_times": {"this_property": ["r²SCAN single point, 2 runs (64 atoms): 9 s (12 k-points) and 20 s (60 k-points) on 16 vCPUs (AMD EPYC).", "r²SCAN single point with band energies, 2 runs (64 atoms, 12 k-points): 11 s (bands at 15 k-points) and 25 s (bands at 45 k-points) on 16 vCPUs (AMD EPYC).", "r²SCAN+SOC single point with band energies (64 atoms, 12 k-points, with a search for the band edges over many further k-points): 27 s on 16 vCPUs (AMD EPYC).", "Together these used 25 vCPU-minutes."]}}